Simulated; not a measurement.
{"formula": "VCrGa", "space_group": "I4mm", "property": "effective masses", "method": {"name": "r²SCAN without spin–orbit coupling or phonons, as the bare bands' conductivity masses, averaged over each edge's carriers at 300 K", "program": "The DFT code and BoltzTraP2 26.3.1"}, "notes": ["A carrier's mass is the harmonic mean over directions.", "The distance to the next band is the least at one k-point, among the states within 0.1 eV of the edge.", "A density-of-states mass is that of one band with both spins which would hold as many carriers.", "The moments are held in their order, which a real crystal may have lost at 300 K. Another order, even of nearly the same energy, can halve or double a heavy mass.", "Coordinates of k are in the reciprocal axes of the conventional cell.", "The remaining notes are on the crystal's structure and ground state.", "r²SCAN can choose the wrong magnetic order, or give one to a crystal that really has none."], "caution": "Some of these results are doubtful; see the notes after them.", "structure": {"cell": {"a": 3.143, "c": 8.374}, "sites": [["V", "2a", 0, 0, 0], ["Cr", "2a", 0, 0, 0.3507], ["Ga", "2a", 0, 0, 0.6781]], "relaxed_in": "r²SCAN", "starting_structure": "a calculated one from the Alexandria database"}, "values": {"electron_mass_mₑ": 4.0, "electron_masses_by_direction_mₑ": {"in the ab plane": 3.3, "along c": 7.8}, "electron_density_of_states_mass_mₑ": 6.1, "effective_density_of_conduction_states_at_300_K_per_cm3": 3.7e+20, "conduction_bottom_at": "near k = (0.4, 0.39, 1)", "distance_to_the_next_conduction_band_of_its_spin_eV": 0.52, "distance_to_the_conduction_bottom_of_the_other_spin_eV": 0.15, "hole_mass_mₑ": 2.0, "hole_masses_by_direction_mₑ": {"in the ab plane": 2.0, "along c": 1.8}, "hole_density_of_states_mass_mₑ": 2.1, "effective_density_of_valence_states_at_300_K_per_cm3": 7.5e+19, "valence_top_at": "zone-boundary point k = (0.5, 0.5, 0.5)", "distance_to_the_next_valence_band_of_its_spin_eV": 1.04, "distance_to_the_valence_top_of_the_other_spin_eV": 0.5}, "ground_state": {"method": "r²SCAN", "program": "dft", "energy_above_hull_meV_per_atom": 0, "magnetic_order": "ferrimagnetic"}, "notes_on_the_results": {"notes": ["HSE06 puts the conduction bottom near k = (0.44, 0, 0.67), so the electrons' masses may differ from these.", "The gap of these bands, 0.24 eV, is well under HSE06's, 0.63, but HSE06 can overstate the gaps of such compounds, so either may be the nearer.", "The real crystal may be a metal, without these band edges.", "The remaining notes are on the crystal's structure and ground state.", "Calculated moments can open a gap as narrow as this crystal's in one that is really a metal, as r²SCAN's do in TaSe₂, though a real gap may also be wider."], "on_the_method": {"known_error": "We have no test on magnets or on bands as narrow as its electrons', whose masses depend strongly on the functional, and whose real carriers often hop as small polarons."}}, "run_times": {"this_property": ["r²SCAN single point with band energies, 6 runs (3 atoms, 864 k-points, spin-polarised): from 10 s (bands at 1 k-point) to 21 s (bands at 320 k-points) on 4 vCPUs (AMD EPYC), summing to 1.8 min.", "BoltzTraP2, band interpolation and Boltzmann transport (3 atoms, 5 bands, 623 irreducible k-points): 10 s on 4 vCPUs (AMD EPYC).", "Together these used 7.7 vCPU-minutes."]}}